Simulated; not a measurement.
{"property": "core-level binding energies and their shifts (XPS)", "surface": "GaN(10-10), with one NH₂ on each top Ga and one H on each top N", "species": "HBr (hydrogen bromide), after a reaction on the surface. It is split into Br (with no bond to the surface) and H (bonded to the surface's N). Within the adsorbate 1 Br–H bond opened.", "structure_from": "r²SCAN+rVV10 in our DFT code relaxed it, after a search with a learned potential. That search was for the whole adsorbate and met this product on the way, so other products may lie lower, and the barrier to it wasn't calculated. In that functional it lies at -1.81 eV from the clean slab and the free adsorbate.", "series": ["Core levels of the products of the adsorption of the hydrogen halides on GaN(10-10), with one NH₂ on each top Ga and one H on each top N, changing the halogen", "Core levels of the products of the adsorption of HBr on GaN(10-10), changing how the surface is ended"], "slab": "The slab was cut from the bulk crystal, with 4 bilayers and the same ending on its back. That and the lowest 2 bilayers are held. The best arrangements from annealing with the learned potential PET-MAD-S were at most 0.01 eV lower in DFT. Here its cell has 48 Ga, 60 N, 37 H and Br in all, on 0.99 nm², which makes 1.01 of the added species per nm².", "definition": "A binding energy is the energy that takes one electron out of that atom's core shell, with the other electrons relaxed and the nuclei held, as in the main line of an X-ray photoelectron spectrum (XPS). It counts from the clean face's vacuum level, with the substrate's own lines held where they are on the clean face, as spectra are aligned in practice. A measured spectrum counts from the sample's Fermi level, and so lies several eV lower, so it's the distances between the lines here, the substrate's included, that compare with one. A shift is this line less the other, so that a positive one is a higher binding energy. Its initial-state part is the change in the depth of the shell's Kohn–Sham level without a hole, and its final-state part is the rest, which is negative where the hole is better screened. Satellites, multiplets and vibrations are left out.", "method": "Plane-wave PAW DFT in VASP 6.6.1, in r²SCAN, HSE06 and PBEsol, all on that one structure, with a cutoff of 450 eV, real-space projectors, Gaussian smearing of 0.05 eV, the Γ point, and the Coulomb kernel cut off across the vacuum. The PAW files are Ga_d, N_GW, H and Br_GW. Each energy is the difference of two self-consistent total energies, with and without the hole (ΔSCF). The hole is spherical and has no spin, and the rest of the core is frozen. The runs have no spin. The electron leaves the slab. Our own classical correction turns the thin slab, with a hole in every cell, into a thick solid with one hole. It treats the hole as a charge in a layered dielectric (after Komsa and Pasquarello, Phys. Rev. Lett. 110, 095505, 2013), whose permittivity is the slab's own answer to a field in r²SCAN. With a hole the bands' fillings are held, with few or no empty bands, so VASP's warnings of too few bands and of their order are expected. The energy is minimised until a step gains under 3 meV, or for at most 16 steps (twice, if those still gain over 30), in PBEsol from the ground state's orbitals, and then in each other functional from the last one's. That aims at the state which grows out of the ground state, though where the hole pulls an empty level down, electrons can drift into it. Charges are Bader's, from critic2, and count the hole's own. They're only a rough guide to a shift, since a hole makes its atom's basin swell, and the border between two atoms of one element moves easily. So a species' gain of Bader electrons overstates what the hole draws from the slab, most of all where its atom is bonded to the surface. A bond here is a distance within about 0.4 Å of the sum of two covalent radii.", "scale": "The calculation gives only differences, so each functional is made to match one measured line of each element, which no shift depends on: Br 3d5/2 at 77.36 eV in HBr gas (as given by Beach, 1985); N 1s at 405.52 eV in NH3 gas (as given by Jana and Herbert, 2023); Ga 2p3/2 at 1116.4 eV from the Fermi level in gallium (as given by the X-Ray Data Booklet), with HSE06 made to match r²SCAN on GaMe3 gas instead. ", "known_errors": "Our lab check was on OH, water and small molecules on oxides, half of them on TiO₂. r²SCAN missed 14 measured shifts between two lines of one element in one sample by 0.30 eV on average, or 11% of their mean size (HSE06 by 0.31 eV and PBEsol by 0.29 eV), and by 1.1 at most, and had the right sign in 14 of the 14 of 0.2 eV or more. It missed 4 distances between lines of unlike elements by 0.34 eV on average, or 0.16% (HSE06 by 0.26 eV and PBEsol by 0.53 eV), and by 0.5 at most. That met our own marks. It had no case like this one, with such a species on this sort of substrate, so these values' errors may be larger. The scale of Ga is set in a metallic crystal, and carries over to other materials less well. On such scales r²SCAN's binding energies of gases were off from measurements by -0.1 to +0.1 eV for Sn, -1.2 to -0.3 eV for Ti, -1.1 to -0.3 eV for Cr, +0.3 to +0.4 eV for Fe and +0.2 to +0.9 eV for Co (at most 0.3%), and no other element was tested. A distance between such a line and another element's has that error too, and shifts between like compounds should be surer. On the molecules by which we chose the PAW files, r²SCAN's shifts differed on average from those of all-electron PySCF, whose whole core relaxes, by 0.08 eV for Br (3%; 4 molecules; 0.01 eV in the final-state part alone), 0.04 eV for N (1%; 8 molecules; 0.02 eV in the final-state part alone) and 0.04 eV for Ga (2%; 4 molecules; 0.29 eV in the final-state part alone). In tests on a few insulators and semiconductors, a line moved by 0.03 eV on average and 0.16 at most with the holes twice as far apart, at the same coverage (21 holes, in PBEsol); by 0.03 eV on average and 0.10 at most with a thicker slab (9 holes, in PBEsol); by 0.01 eV on average and 0.08 at most with a finer k-mesh (15 holes, in PBEsol); by 0.03 eV on average and 0.13 at most with a cutoff of 600 eV and exact projectors (9 holes, in r²SCAN). Between our thin slabs of one compound, the distance of the substrate's own lines from each other varies by up to about 0.4 eV (0.7 in SrTiO₃). No shift of a surface species from a free molecule was checked against measurements, and such a one also has the error of the face's vacuum level. The lines are for this coverage, and include the field of the species in the other cells. In three PBEsol tests outside metals, a quarter of the coverage moved a line by 0.14 to 0.37 eV, or 14 to 27% of the species' change to the vacuum level. A line also depends on its structure: bonds 0.02 Å shorter moved one molecule's Hf 4f by 0.22 eV.", "substrate": {"about": "Its own lines are of a hole on one atom near the clean slab's middle, which is only 6 Å under its outermost atoms, moved by their initial-state shifts to the mean of that element's atoms there.", "binding_energy_eV": {"Ga 2p3/2": {"r²SCAN": 1121.02, "HSE06": 1121.1, "PBEsol": 1120.82}, "N 1s": {"r²SCAN": 401.07, "HSE06": 401.18, "PBEsol": 401.23}}, "electronic_permittivity_in_the_slab's_middle_in_r²SCAN": 5.3, "change_of_the_vacuum_level_from_the_clean_face's_in_r²SCAN_eV": 0.97}, "lines": [{"line": "Br 3d5/2", "atom": "Br1", "which_is": "Br (which has no bond to the surface)", "atoms_like_it_with_itself": 1, "hydrogen_bonds": ["accepted from N, 2.45 Å from the H", "accepted from N, 2.70 Å from the H", "accepted from N, 2.63 Å from the H", "accepted from N, 2.24 Å from the H", "accepted from N, 2.45 Å from the H"], "height_over_the_clean_face's_outermost_heavy_atom_ang": 1.2, "binding_energy_eV": {"r²SCAN": 71.82, "HSE06": 71.82, "PBEsol": 71.95}, "shifts": [{"from": "free HBr's Br bonded to H", "eV": {"r²SCAN": -5.54, "HSE06": -5.54, "PBEsol": -5.41}, "initial-state_part_in_r²SCAN_eV": -3.17, "final-state_part_in_r²SCAN_eV": -2.37}], "in_r²SCAN": {"bader_charge_without_and_with_the_hole_e": [-0.76, 0.04], "species'_gain_of_bader_electrons_with_the_hole": 0.21, "correction_for_the_hole's_images_already_included_eV": 3.94}}, {"line": "N 1s", "atom": "N2", "which_is": "surface N bonded to 3 H and Ga", "atoms_like_it_with_itself": 1, "bond_lengths_ang": {"H": [1.02, 1.04, 1.05], "Ga": [1.98]}, "hydrogen_bonds": ["donated to N, 1.87 Å from the H", "donated to Br, 2.24 Å from the H"], "height_over_the_clean_face's_outermost_heavy_atom_ang": 0.1, "binding_energy_eV": {"r²SCAN": 404.12, "HSE06": 404.21, "PBEsol": 404.0}, "shifts": [{"from": "the substrate's own line", "eV": {"r²SCAN": 3.04, "HSE06": 3.03, "PBEsol": 2.77}, "initial-state_part_in_r²SCAN_eV": 1.4, "final-state_part_in_r²SCAN_eV": 1.64}], "in_r²SCAN": {"bader_charge_without_and_with_the_hole_e": [-1.38, -1.34], "correction_for_the_hole's_images_already_included_eV": 3.72}}], "agreement_of_the_functionals": {"shifts_whose_sign_they_agree_on": 2, "shifts_whose_sign_they_disagree_on": 0, "their_mean_span": "0.20 eV, or 5% of the shifts' mean size"}, "clean_face's_top_atoms'_binding_energies_in_r²SCAN_eV": ["N bonded to 2 H and Ga, 0.0 Å deep: 401.96", "N bonded to H and 3 Ga, 1.8 Å deep: 401.97", "N bonded to 4 Ga, 2.7 Å deep: 401.12"], "structure": {"about": "In Å, with z along the outward normal. The atoms with lines are numbered, and the rest of the species and the slab's nearest atoms follow.", "cell_ang": [[10.845, 0.0, 0.0], [-4.937, 9.095, 0.0], [0.0, 0.0, 25.0]], "atoms": ["Br1 0.00 0.00 0.00", "N2 -2.66 1.59 -1.09", "H -2.74 2.42 -0.52", "H -1.80 1.10 -0.76", "H -3.49 0.98 -0.91", "Ga -2.69 2.05 -3.02", "H 0.26 2.33 -0.70", "H -1.18 -0.56 -2.07", "H -4.78 6.52 -0.54", "H 1.46 0.93 -2.06", "N -5.16 0.17 -1.12", "H -3.79 4.16 -2.15", "N -3.61 3.75 -3.08", "N -3.79 0.73 -3.90", "H -5.71 0.79 -0.53", "H -1.87 8.06 -0.53", "N -0.99 2.23 -3.89", "N -1.14 -0.83 -3.06", "H -2.69 6.74 -0.95", "N 0.34 3.26 -1.11", "H -0.12 3.92 -0.49", "N -4.77 5.80 -1.26", "N 1.67 0.70 -3.04", "Ga -5.50 0.52 -2.96"]}, "run_times": ["the ground state of a slab in VASP, in PBEsol and then r²SCAN and then HSE06, with its answer to a field (146 atoms): 1,340 s on 16 vCPUs (Intel Xeon).", "a core hole of a slab in VASP, in PBEsol and then r²SCAN and then HSE06, 2 runs (146 atoms): 1,067 to 1,543 s each on 16 vCPUs (Intel Xeon)."]}